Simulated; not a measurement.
{"formula": "RbScO2", "space_group": "R-3m", "property": "Seebeck coefficient against doping and temperature", "of": {"carriers": "holes"}, "method": {"name": "Boltzmann equation at a constant relaxation time, on HSE06's bands with spin–orbit coupling, as our own script fitted them to its levels and r²SCAN's", "program": "The DFT code and BoltzTraP2 26.3.1", "known_error": "In our only tests with gaps over 1 eV in r²SCAN, on three oxides and TiCoSb, whose gaps reach 2.2 eV, it fell short of all 14 measured coefficients, typically by a third."}, "notes": ["BoltzTraP2 interpolated the bands from 374 k-points that symmetry leaves distinct, and misses further points near the edges by about 1 meV.", "Each mass is that of one parabolic band with as many holes and the same conductivity or Seebeck coefficient.", "The values without an axis are for grains of all orientations side by side.", "While one sign of carrier conducts, the coefficient depends on how the relaxation time changes with energy, and not on its length. The second set of values has scattering in proportion to the density of states, which in doped crystals missed measurements by more, nearly always falling short, and sometimes had the wrong sign.", "Doping only moves the Fermi level in the static crystal's bands, which is crude at 10²¹ per cm³. Phonon drag and polarons are left out, and whether the crystal can be so doped or so heated isn't calculated.", "The remaining notes are on the crystal's structure and ground state.", "The gap in r²SCAN is typically 20 to 30% too narrow, by our tests."], "caution": "Some of these results are doubtful; see the notes after them.", "values": {"net_doping_per_cm3": [1e+18, 1e+19, 1e+20, 1e+21], "seebeck_coefficient_microvolt_per_K": {"300 K": [760, 562, 366, 184], "600 K": [839, 641, 443, 247], "900 K": [876, 678, 480, 282]}, "seebeck_coefficient_with_scattering_by_density_of_states_microvolt_per_K": {"300 K": [638, 441, 254, 117], "600 K": [788, 589, 393, 213], "900 K": [852, 654, 457, 265]}, "seebeck_coefficient_by_axis_microvolt_per_K": {"a": {"300 K": [756, 558, 363, 184], "600 K": [842, 644, 446, 250], "900 K": [881, 683, 484, 287]}, "c": {"300 K": [772, 573, 376, 185], "600 K": [832, 634, 435, 237], "900 K": [860, 662, 464, 265]}}, "conductivity_over_relaxation_time_1e18_per_ohm_m_s": {"300 K": [0.014, 0.14, 1.4, 13], "600 K": [0.011, 0.11, 1.1, 11], "900 K": [0.0097, 0.097, 0.97, 9.5]}, "conductivity_over_relaxation_time_by_axis_1e18_per_ohm_m_s": {"a": {"300 K": [0.015, 0.15, 1.5, 14], "600 K": [0.012, 0.12, 1.2, 12], "900 K": [0.011, 0.11, 1.1, 11]}, "c": {"300 K": [0.01, 0.1, 1.0, 10], "600 K": [0.0084, 0.084, 0.84, 8.1], "900 K": [0.007, 0.07, 0.7, 6.8]}}, "fermi_level_below_the_valence_band_top_eV": {"300 K": [-0.15, -0.09, -0.03, 0.04], "600 K": [-0.37, -0.25, -0.13, 0.0], "900 K": [-0.61, -0.43, -0.25, -0.07]}, "conductivity_mass_in_electron_masses": {"300 K": [2.0, 2.0, 2.1, 2.2], "600 K": [2.5, 2.5, 2.5, 2.6], "900 K": [2.9, 2.9, 2.9, 3.0]}, "seebeck_mass_in_electron_masses": {"300 K": [7.9, 7.9, 8.0, 8.4], "600 K": [7.3, 7.3, 7.3, 7.1], "900 K": [6.5, 6.5, 6.4, 6.3]}, "highest_power_factor_over_relaxation_time_1e10_W_per_m_K2_s": {"300 K": 43, "600 K": 65, "900 K": 76}, "doping_at_that_power_factor_per_cm3": {"300 K": 1e+21, "600 K": 1e+21, "900 K": 1e+21}, "seebeck_coefficient_at_that_power_factor_microvolt_per_K": {"300 K": 184, "600 K": 247, "900 K": 282}, "gap_of_these_bands_eV": 4.9}, "structure": {"cell": {"a": 3.25, "c": 19.21}, "sites": [["Rb", "3a", 0, 0, 0], ["Sc", "3b", 0, 0, 0.5], ["O", "6c", 0, 0, 0.2226]], "relaxed_in": "r²SCAN", "starting_structure": "a calculated one from the Materials Project"}, "ground_state": {"method": "r²SCAN", "program": "dft", "energy_above_hull_meV_per_atom": 0, "magnetic_order": "none"}, "notes_on_the_results": {"notes": ["The bands are r²SCAN's, corrected by a fit to HSE06's own levels at 62 k-points. Near the edges the fit misses a point that is left out of it by about 2 meV, on average.", "The bands have a gap of 4.90 eV, against a gap of 3.83 eV in r²SCAN with spin–orbit coupling.", "Within 0.3 eV of their top, the valence bands have maxima at Γ (one valley), at Γ (one valley, 0.02 eV lower), at a point near k = (0.24, 0, 0.95) (6 valleys, 0.03 eV lower) and at Γ (one valley, 0.08 eV lower). Here k is in the reciprocal axes of the conventional cell. Valleys with a barrier of under 15 meV between them count as one.", "The highest power factor is sought among the dopings of 10¹⁷ to 10²¹ per cm³ that give the coefficient the carriers' own sign, and leave the Fermi level within 0.5 eV of the gap. At 300, 600 and 900 K it is still rising at one of those limits."]}, "run_times": {"this_property": ["r²SCAN+SOC single point with band energies, 4 runs (4 atoms, 196 k-points): from 10 s (bands at 14 k-points) to 16 s (bands at 80 k-points) on 4 vCPUs (AMD EPYC), summing to 51 s.", "r²SCAN+SOC single point with band energies (4 atoms, 196 k-points, bands at 233 k-points): 10 s on 16 vCPUs (AMD EPYC).", "Gaussian-process model of a hybrid's correction to the bands, 3 runs: 1 to 2 s each on 4 vCPUs (AMD EPYC), summing to 4 s.", "HSE06+SOC single point with band energies, 2 runs (4 atoms, 100 k-points, light settings): 23 s (bands at 20 k-points) and 26 s (bands at 28 k-points) on 16 vCPUs (AMD EPYC).", "BoltzTraP2, band interpolation and Boltzmann transport (4 atoms, 4 bands, 374 irreducible k-points): 8 s on 4 vCPUs (AMD EPYC).", "BoltzTraP2, band interpolation and search for valleys (4 atoms, 4 bands, 374 irreducible k-points): 6 s on 4 vCPUs (AMD EPYC).", "Together these used 20 vCPU-minutes."]}}